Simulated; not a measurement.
{"title": "the first reaction of H₂O₂ near the Si–Ge dimer bond of (*Ge)₂(*GeH)SiH, on Si(100)-(2×1), with one H on each dimer atom", "sort": "an etchant's first reaction at a bond", "process": "chemical etching, by neutral molecules or atoms in a vacuum, with no ions, light or solvent", "equation": "the surface + H₂O₂(g) → H₂O (near the surface, with no covalent bond to it) + O (on the site's own Si49 and its neighbour Ge52), with the surface's Si49–Ge52 (the named bond) parted", "notation": "A star marks an atom that is bound to the rest of the solid, a dot a dangling bond, and (g) one molecule or atom in the gas.", "surface": "Si(100)-(2×1), with one H on each dimer atom. Ge took the place of three of the Si atoms that bind the reacting atom to the solid.", "molecules": ["H₂O₂, hydrogen peroxide"], "method": {"slab": "The slab was cut from the bulk crystal, with 7 atomic layers and an H-capped back. The lowest 2 layers and their H are held. For this record DFT relaxed all but the 32 held atoms of the slab's 80 (Ge₃Si₅₃H₂₄), in a periodic cell of 10.87 by 10.87 Å at 90° (1.18 nm²) that is 25 Å high.", "dft": "Plane-wave PAW DFT, with a cutoff of 540 eV (around which the plane waves fade out), a 2×2 mesh of k-points shifted from Γ by 0.5 and 0.5 of a step, Gaussian smearing of 0.01 eV and a dipole correction. Each gas is one molecule in a box, at the same cutoff. Structures were converged on r²SCAN+rVV10's own forces, to 0.03 eV/Å unless a doubt says otherwise, by our optimiser, in which a learned potential only chooses the next point. Each energy is then a single point with a search for lower electronic states, magnetic ones included. The values in HSE06-D3(BJ), rev-vdW-DF2 and RPBE are such single points on r²SCAN+rVV10's structures, and not those methods' own minima or saddles. RPBE has no dispersion term, so can put a state that dispersion binds, as it does a large adsorbed molecule, far too high.", "search": "Paths were searched with the potential PET-MAD (PET-MAD-S 1.6, learned from r²SCAN without spin), with D3(BJ) added. From 3 choices of reacting atoms it relaxed 112 poses with the bonds half made, tried to climb from 18 of them to saddles, and drove the bonds from 10 other starts, and found 14 paths, repeats included. The choices were of these sorts: end on; side on. 6 of the lowest paths were then tried in DFT. The record gives one that runs downhill from the gas if there is one, and otherwise the lowest, preferring those without side reactions. Each saddle has a negative curvature in DFT, and was followed down on both sides. A lower path, or another reaction altogether, may exist. Any barrier between the gas and the path's start wasn't searched for in DFT. Beside those counts, a second search from 40 new starts, with another learned potential, offered DFT no further path. Paths that begin after some other reaction were refused. DFT also relaxed an adsorbed form that an earlier search had met on this surface, for this step or another. That gave the adsorbed complex.", "clusters": "A value “on a cluster” is the slab's in HSE06-D3(BJ), plus the named method's less HSE06-D3(BJ)'s on H16Ge3O2Si6, which is cut from each structure around the reacting atoms, with H on its 12 cut bonds. A gas is its own cluster. Those runs are the DFT code's, all-electron and scalar-relativistic, with the functionals in x2c-TZVPPall with added diffuse functions, and with no counterpoise correction. Whatever the cluster leaves out, such as most of a molecule's binding by dispersion, stays the hybrid's. As a test of the cut, the change from r²SCAN+rVV10 to HSE06-D3(BJ) in the barrier differs by 0.01 eV between cluster and slab, or 2% of that value.", "zero_point_terms": "They are harmonic, from the vibrations of 10 atoms at and around the reacting bonds, with all the others held.", "warnings": "The optimiser's points go through the program's interface for dynamics, which can warn of a trajectory's energy whenever the search jumps to an unrelated structure. A real change of electronic state at a given structure shows against its single point, and is then listed as a doubt."}, "known_errors": ["Where 17 saddles from the same search were set against experiments, mostly for small molecules on silicon and metals, r²SCAN+rVV10's energy from the gas was off by 0.38 eV on average (70% of their mean size), and too low in 16. Against seven measured activation energies of eliminations from silanes, halodisilanes and germanes in the gas, r²SCAN+rVV10 with zero-point terms was off by 0.18 eV on average (8%), and missed our mark on the changes between like reactions (0.28 eV off, or about 100% of their mean size). On those molecules ωB97M-V (7%) and CCSD(T) (5%) met our marks. The highest step of one atom's removal didn't predict the measured activation energies of eight whole etches of Si and SiO₂, and missed our mark. Three of those, all by halogens or their atoms, had a stage for which no path to a stable product was found, and the other five were off by 0.8 eV on average (about 80%).", "In a random 44 steps with a whole barrier, a harder search from another seed moved that by a mean 0.04 eV (3%), and lowered no highest saddle by over 0.05 eV, but in two it found only a barrier 0.3 or 0.5 eV (5 or 48%) higher. Of eight with a partial or stray path, it lowered one by 1.05 eV (75% of those barriers' mean). Of 11 with no barrier, it gave a saddle in one. ", "Energies are electronic ones, extrapolated to no smearing, with no zero-point, thermal or entropy terms and no spin–orbit coupling. They hold for this slab and coverage, and the slab's size wasn't varied for this case.", "Only this bond was searched, so the etchant may react more easily at another. "], "doubts": ["This is the flat monohydride, whereas a wafer that was last cleaned in HF is rougher and richer in H.", "Some of these results are doubtful; see the notes after them."], "reacting_bonds": {"mechanism_searched": "A search for the cleavage of just this bond found no path from the whole etchant and surface. So this one asked only for one O–O bond's parting beside it, and the equation tells what followed.", "how_the_search_began": "end on", "bonds_to_break": ["O81–O82"], "pairs_that_the_search_drew_together": ["Si49–O81"]}, "outcome": "One saddle was found on the path.", "values": [{"quantity": "barrier", "definition": "The energy of the saddle less that of the adsorbed complex. The path itself starts 0.06 eV above the latter, and no barrier between those two was calculated.", "eV": {"r²SCAN+rVV10": 0.74, "HSE06-D3(BJ)": 1.11, "rev-vdW-DF2": 0.56, "RPBE": 0.62, "ωB97M-V on a cluster": 1.33}, "agreement": "The slab's 3 methods with dispersion span 0.55 eV, or 74% of r²SCAN+rVV10's value.", "zero_point_term_to_add_eV": {"r²SCAN+rVV10": -0.05}}, {"quantity": "saddle's energy from the gas", "definition": "The energy of the saddle less that of the reactants apart. It's negative where the saddle lies below the gas's level.", "eV": {"r²SCAN+rVV10": 0.44, "HSE06-D3(BJ)": 0.84, "rev-vdW-DF2": 0.3, "RPBE": 0.77, "ωB97M-V on a cluster": 1.07}, "agreement": "The slab's 3 methods with dispersion agree on the sign, and span 0.54 eV, or 123% of r²SCAN+rVV10's value. RPBE, without dispersion, has the same sign as r²SCAN+rVV10.", "zero_point_term_to_add_eV": {"r²SCAN+rVV10": -0.01}}, {"quantity": "reverse barrier", "definition": "The energy of the saddle less that of the path's end.", "eV": {"r²SCAN+rVV10": 5.17, "HSE06-D3(BJ)": 5.42, "rev-vdW-DF2": 4.76, "RPBE": 4.69, "ωB97M-V on a cluster": 5.85}, "agreement": "The slab's 3 methods with dispersion span 0.66 eV, or 13% of r²SCAN+rVV10's value.", "zero_point_term_to_add_eV": {"r²SCAN+rVV10": -0.06}}, {"quantity": "largest rise", "definition": "Each method's own largest rise from one state to a later one, between the reactants and the products, among the states that it calculated. In r²SCAN+rVV10 it's from the adsorbed complex to the saddle.", "eV": {"r²SCAN+rVV10": 0.74, "HSE06-D3(BJ)": 1.11, "rev-vdW-DF2": 0.56, "RPBE": 0.77, "ωB97M-V on a cluster": 1.33}, "agreement": "The slab's 3 methods with dispersion span 0.55 eV, or 74% of r²SCAN+rVV10's value.", "zero_point_term_to_add_eV": {"r²SCAN+rVV10": -0.05}}, {"quantity": "adsorption energy", "definition": "The energy of the adsorbed complex less that of the reactants apart. It's negative where the gas binds, before it reacts. Only places near the reacting sites were searched.", "eV": {"r²SCAN+rVV10": -0.3, "HSE06-D3(BJ)": -0.26, "rev-vdW-DF2": -0.26, "RPBE": 0.15, "ωB97M-V on a cluster": -0.27}, "agreement": "The slab's 3 methods with dispersion agree on the sign, and span 0.04 eV, or 13% of r²SCAN+rVV10's value. RPBE, without dispersion, has the opposite sign to r²SCAN+rVV10.", "zero_point_term_to_add_eV": {"r²SCAN+rVV10": 0.04}}, {"quantity": "reaction energy", "definition": "The energy of the path's end less that of the reactants apart. It's negative where the step releases energy. The product is the minimum in which this path ends, and may not be the lowest.", "eV": {"r²SCAN+rVV10": -4.73, "HSE06-D3(BJ)": -4.57, "rev-vdW-DF2": -4.47, "RPBE": -3.92, "ωB97M-V on a cluster": -4.78}, "agreement": "The slab's 3 methods with dispersion agree on the sign, and span 0.26 eV, or 5% of r²SCAN+rVV10's value. RPBE, without dispersion, has the same sign as r²SCAN+rVV10.", "zero_point_term_to_add_eV": {"r²SCAN+rVV10": 0.04}}], "rate_constants": {"about": "log₁₀ of rates in s⁻¹ over one saddle at one site, by harmonic transition-state theory. Each takes its method's energies, and r²SCAN+rVV10's quantum vibrations of the atoms that the zero-point terms cover, with those under 50 cm⁻¹ raised to that. The spread is that of the methods with dispersion. It isn't the whole error, since tunnelling, other paths, anharmonic motion and the other atoms' entropy are left out. None is given where a barrier is too low for the theory, or from a molecule that the method binds by under 3kT. They haven't been checked against measurements, and aren't rates of growth or etching.", "tables": [{"of": "From the gas over the saddle. It's for a free site and an ideal gas at 1 Torr, and holds while adsorbed molecules mostly desorb again. None is given where they would mostly fill the site.", "rates": [{"celsius": 25, "log10_per_second": {"r²SCAN+rVV10": -5.3, "HSE06-D3(BJ)": -12.2, "rev-vdW-DF2": -3.0, "RPBE": -10.9, "ωB97M-V on a cluster": -15.9}, "spread_in_decades": 12.9}, {"celsius": 250, "log10_per_second": {"r²SCAN+rVV10": -2.0, "HSE06-D3(BJ)": -5.9, "rev-vdW-DF2": -0.7, "RPBE": -5.2, "ωB97M-V on a cluster": -8.0}, "spread_in_decades": 7.3}, {"celsius": 600, "log10_per_second": {"r²SCAN+rVV10": 0.0, "HSE06-D3(BJ)": -2.3, "rev-vdW-DF2": 0.8, "RPBE": -1.9, "ωB97M-V on a cluster": -3.6}, "spread_in_decades": 4.4}]}, {"of": "From the adsorbed complex over the saddle. The molecule can desorb instead, so this doesn't rank gases by how readily they react.", "rates": [{"celsius": 25, "log10_per_second": {"r²SCAN+rVV10": 0.4, "HSE06-D3(BJ)": -5.8, "rev-vdW-DF2": 3.4, "RPBE": null, "ωB97M-V on a cluster": -9.6}, "spread_in_decades": 13.0}, {"celsius": 250, "log10_per_second": {"r²SCAN+rVV10": 5.5, "HSE06-D3(BJ)": 1.9, "rev-vdW-DF2": 7.2, "RPBE": null, "ωB97M-V on a cluster": -0.2}, "spread_in_decades": 7.4}, {"celsius": 600, "log10_per_second": {"r²SCAN+rVV10": 8.2, "HSE06-D3(BJ)": 6.1, "rev-vdW-DF2": 9.3, "RPBE": null, "ωB97M-V on a cluster": 4.8}, "spread_in_decades": 4.5}]}, {"of": "Backwards from the path's end over the saddle.", "rates": [{"celsius": 25, "log10_per_second": {"r²SCAN+rVV10": -74.3, "HSE06-D3(BJ)": -78.4, "rev-vdW-DF2": -67.4, "RPBE": -66.2, "ωB97M-V on a cluster": -85.7}, "spread_in_decades": 18.3}, {"celsius": 250, "log10_per_second": {"r²SCAN+rVV10": -37.0, "HSE06-D3(BJ)": -39.3, "rev-vdW-DF2": -33.0, "RPBE": -32.4, "ωB97M-V on a cluster": -43.5}, "spread_in_decades": 10.5}, {"celsius": 600, "log10_per_second": {"r²SCAN+rVV10": -17.1, "HSE06-D3(BJ)": -18.5, "rev-vdW-DF2": -14.8, "RPBE": -14.4, "ωB97M-V on a cluster": -21.0}, "spread_in_decades": 6.2}]}]}, "states": {"about": "All of these are r²SCAN+rVV10's, unless a key names another method. An atom's number is its place in the cell, and a bonded neighbour is any atom within about 1.3 times the sum of the covalent radii, which at a saddle can be a mere contact. Energies count from the surface before the step, with any arriving gas far away. An imaginary wavenumber is from DFT's curvature along a direction that the optimiser's model gave, so its size is a lower limit. Stiff vibrations are the harmonic ones above 1300 cm⁻¹, of the atoms around the reacting bonds alone. Bader's charges are left out where their basins were doubtful, and on a slab with covalent bonds between like atoms, where their signs can mislead. Löwdin's are on another scale, and are too positive by the electrons that their orbitals miss, as their mean shows. A slab's gap and edges are those of the whole thin slab at its k-points, surface states and underside included, so they aren't the material's own. Those points omit Γ, so they can overstate even the slab's gap, and serve only to compare states. Where a molecule has no bound empty level, its LUMO is a state of its box. The dipole is the whole cell's, and is positive where its positive end is on top.", "in_order": [{"state": "the surface before the step", "is": "a minimum", "stiff_vibrations_per_cm": [2065, 2163], "bonded_neighbours_Å": {"Si49": "H73 1.49, Ge48 2.38, Ge41 2.38, Ge52 2.44"}, "loewdin_charges_e": {"Si49": 0.23, "mean of all atoms": 0.04}, "gap_eV": {"r²SCAN+rVV10": 1.69, "HSE06-D3(BJ)": 2.12}, "band_edges_from_the_vacuum_eV": {"r²SCAN+rVV10": {"highest_filled": -5.19, "lowest_empty": -3.5}, "HSE06-D3(BJ)": {"highest_filled": -5.43, "lowest_empty": -3.31}}, "dipole_e_Å": 0.04}, {"state": "the arriving gas", "is": "a molecule of H₂O₂", "lengths_Å": {"O81–O82": 1.45}, "stiff_vibrations_per_cm": [1335, 1441, 3755, 3759], "bonded_neighbours_Å": {"O81": "H83 0.97, O82 1.45", "O82": "H84 0.97, O81 1.45"}, "loewdin_charges_e": {"O81": -0.36, "O82": -0.36, "mean of all atoms": 0.04}, "homo_lumo_gap_eV": {"r²SCAN+rVV10": 5.96, "HSE06-D3(BJ)": 7.36}}, {"state": "the adsorbed complex", "is": "a minimum off the path, the lowest that was found with the gas whole, which may lie at another site", "energy_eV": -0.3, "lengths_Å": {"O81–O82": 1.45, "H83–H77": 1.82, "H84–H80": 1.97}, "stiff_vibrations_per_cm": [1356, 1423, 2064, 2183, 3640, 3662], "bonded_neighbours_Å": {"H77": "Si53 1.50", "H80": "Si56 1.50", "O81": "H83 0.97, O82 1.45", "O82": "H84 0.97, O81 1.45", "H83": "O81 0.97", "H84": "O82 0.97"}, "loewdin_charges_e": {"H77": -0.09, "H80": -0.07, "O81": -0.34, "O82": -0.35, "H83": 0.42, "H84": 0.42, "mean of all atoms": 0.04}, "gap_eV": {"r²SCAN+rVV10": 1.69, "HSE06-D3(BJ)": 2.11}, "dipole_e_Å": -0.03}, {"state": "the path's start", "is": "a minimum", "energy_eV": -0.25, "lengths_Å": {"O81–O82": 1.45, "Si49–O81": 3.26}}, {"state": "the saddle", "is": "a saddle", "energy_eV": 0.44, "lengths_Å": {"O81–O82": 1.7, "Si49–O81": 1.97}, "imaginary_wavenumber_per_cm": 375, "stiff_vibrations_per_cm": [2009, 2133, 3691, 3728], "bonded_neighbours_Å": {"Si49": "H73 1.49, O81 1.97, Ge41 2.39, Ge48 2.45, Ge52 2.65", "O81": "H83 0.97, Si49 1.97", "O82": "H84 0.97"}, "loewdin_charges_e": {"Si49": 0.46, "O81": -0.41, "O82": -0.46, "mean of all atoms": 0.04}, "gap_eV": {"r²SCAN+rVV10": 1.12, "HSE06-D3(BJ)": 1.67}, "dipole_e_Å": -0.03}, {"state": "the path's end", "is": "a minimum", "energy_eV": -4.73, "lengths_Å": {"O81–O82": 2.79, "Si49–O81": 1.65}, "stiff_vibrations_per_cm": [1635, 2072, 2167, 3626, 3873], "bonded_neighbours_Å": {"Si49": "H73 1.49, O81 1.65, Ge48 2.38, Ge41 2.39", "O81": "Si49 1.65, Ge52 1.83", "O82": "H84 0.96, H83 0.97"}, "loewdin_charges_e": {"Si49": 0.78, "O81": -0.76, "O82": -0.74, "mean of all atoms": 0.04}, "gap_eV": {"r²SCAN+rVV10": 1.68, "HSE06-D3(BJ)": 2.12}, "dipole_e_Å": 0.08, "other_bonds_since_the_reactants": "Ge52–O81 and O82–H83 formed, and Si49–Ge52 and O81–H83 parted"}]}, "structures": {"about": "Positions in Å of the reacting groups and the atoms that hold them, with the vacuum along +z. The minima and saddles are r²SCAN+rVV10's. The slab is periodic in its plane, so two bonded atoms may be printed a cell apart.", "the path's start": "Ge41 4.14 6.73 13.78; Ge48 1.42 4.01 13.76; Si49 3.21 4.92 15.04; Ge52 4.94 3.20 15.00; H73 2.80 5.30 16.41; O81 5.36 5.37 17.45; O82 5.01 6.41 18.39; H83 6.24 5.12 17.77; H84 5.14 7.20 17.84", "the saddle": "Ge41 4.12 6.74 13.81; Ge48 1.50 4.01 13.76; Si49 3.17 5.06 15.21; Ge52 4.97 3.13 14.98; H73 2.20 5.53 16.25; O81 4.55 5.16 16.61; O82 4.47 6.26 17.91; H83 4.48 4.40 17.21; H84 5.09 6.89 17.52", "the path's end": "Ge41 4.14 6.75 13.79; Ge48 1.39 4.02 13.76; Si49 2.97 5.16 15.13; Ge52 5.24 2.90 15.04; H73 2.30 5.82 16.28; O81 4.02 4.07 15.77; O82 5.58 5.42 17.64; H83 4.94 4.85 17.19; H84 5.70 5.04 18.51"}, "notes_on_the_results": {"doubts": ["By the path's end, Si49–Ge52 and O81–H83 parted too. The search didn't ask for that, and the energies include it."]}, "run_times": ["r²SCAN+rVV10 relaxation, with the learned potential PET-MAD choosing the steps, 11 runs (80 to 84 atoms): 37 to 82 s each on 16 vCPUs (AMD EPYC, AMD EPYC 9755, Intel Xeon).", "r²SCAN+rVV10 single point, with a search for lower electronic states, 14 runs (80 to 84 atoms): 45 to 144 s each on 16 vCPUs (AMD EPYC, Intel Xeon, Intel Xeon 6975P-C).", "search for the step's paths with the learned potential PET-MAD and D3(BJ), 2 runs (84 atoms): 681 to 5,443 s each on 16 vCPUs (AMD EPYC).", "starts for a second search with the learned potential PET-MAD and D3(BJ), 2 runs (84 atoms): 149 to 284 s each on 8 vCPUs (AMD EPYC, Intel Xeon).", "searches for saddles and their ends with a learned potential, and not DFT, 2 runs (84 atoms): 97 to 146 s each on one shared H100.", "search for the lowest product with the learned potential PET-MAD and D3(BJ) (84 atoms): 176 s on 16 vCPUs (AMD EPYC).", "r²SCAN+rVV10 relaxation of a molecule in the DFT code, with the learned potential PET-MAD choosing the steps (4 atoms): 34 s on 8 vCPUs (Intel Xeon).", "r²SCAN+rVV10 single point of a molecule in the DFT code, with a search for lower electronic states (4 atoms): 22 s on 8 vCPUs (AMD EPYC).", "rev-vdW-DF2 single point of a molecule in the DFT code, with a search for lower electronic states (4 atoms): 14 s on 8 vCPUs (AMD EPYC).", "RPBE single point of a molecule in the DFT code, with a search for lower electronic states (4 atoms): 11 s on 8 vCPUs (AMD EPYC).", "HSE06-D3(BJ) single point of a molecule in the DFT code, with a search for lower electronic states (4 atoms): 21 s on 8 vCPUs (AMD EPYC).", "ωB97M-V single point of a molecule in the DFT code, with a search for lower electronic states (4 atoms): 61 s on 8 vCPUs (AMD EPYC).", "rev-vdW-DF2 single point, with a search for lower electronic states, 2 runs (80 to 84 atoms): 31 to 36 s each on 16 vCPUs (AMD EPYC).", "RPBE single point, with a search for lower electronic states, 2 runs (80 to 84 atoms): 45 to 49 s each on 16 vCPUs (AMD EPYC, Intel Xeon).", "HSE06-D3(BJ) single point, with a search for lower electronic states, 2 runs (80 to 84 atoms): 13 to 14 s each on one H200.", "ωB97M-V single point, with a search for lower electronic states, 2 runs (80 to 84 atoms): 31 to 32 s each on one H200.", "r²SCAN+rVV10 force constants by finite differences in the DFT code, 6 runs (80 to 84 atoms): 247 to 1,020 s each on 16 vCPUs (AMD EPYC, AMD EPYC 9755, Intel Xeon).", "r²SCAN+rVV10 force constants by finite differences in the DFT code (4 atoms): 80 s on 8 vCPUs (AMD EPYC).", "r²SCAN+rVV10 search for saddles and their ends in the DFT code, with the learned potential PET-MAD choosing the steps (84 atoms): 832 s on 16 vCPUs (AMD EPYC).", "rev-vdW-DF2 single points on 3 structures in the DFT code, with a search for lower electronic states (84 atoms): 251 s on 16 vCPUs (AMD EPYC 9755).", "RPBE single points on 3 structures in the DFT code, with a search for lower electronic states (84 atoms): 177 s on 16 vCPUs (AMD EPYC 9755).", "HSE06-D3(BJ) single points on 3 structures in the DFT code, with a search for lower electronic states (84 atoms): 56 s on one H100.", "single points of a molecule or a capped cluster in HSE06-D3(BJ), ωB97M-V, r²SCAN+rVV10, in a triple-zeta basis, in the DFT code, 5 runs (4 to 27 atoms): 7 to 58 s each on 8 vCPUs (AMD EPYC, AMD EPYC 9755, Intel Xeon).", "search for open lines to the bond with the learned potential PET-MAD and D3(BJ) (84 atoms): 523 s on 16 vCPUs (AMD EPYC).", "r²SCAN+rVV10 search for a direct attack in the DFT code, with the learned potential PET-MAD choosing the steps (84 atoms): 575 s on 16 vCPUs (Intel Xeon).", "search for an intact product with the learned potential PET-MAD and D3(BJ) (84 atoms): 520 s on 16 vCPUs (AMD EPYC)."]}